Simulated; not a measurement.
{"formula": "Rb6H4Se", "space_group": "Cmcm", "property": "orbital make-up of the electronic states", "method": {"name": "r²SCAN+rVV10, with Löwdin's projections of the states", "program": "our DFT code", "known_error": "In our tests on 61 crystals, our DFT code and VASP agreed within 0.05 eV on a centre and 1 point on a share nine times in ten, but another choice of orbitals often changes a share by 10 to 60% of itself, and typically moves a centre by 0.1 eV, or by 0.3 for an early metal's d and 0.7 for a metal's p."}, "notes": ["Our DFT code projects the states on free atoms' orbitals, made orthogonal by Löwdin's method, and our own script averages over energy, so counts and shares are approximate.", "A shell's centre is the mean energy of the middle 80% of its filled states, over all its element's atoms, and its marks are the means around their 10% and 90% points. Its count includes its share of the bonds, so a formally empty shell has one too.", "Energies are from the valence-band top, and states are counted down to −12 eV, or −17 for Rb 4p and Se 4p. A shell may have gaps between its marks, so its centre is a mean and needn't be a level. Weight in a distant band can pull a mark far out, and the centre too.", "The shares of the highest filled and the lowest empty state are means over any states that are degenerate with them. Those within 0.3 eV can differ, since a flatter band nearby can outweigh that state.", "These states are calculated without spin–orbit coupling, which would split Rb 4p and Se 4p.", "The remaining notes are on the crystal's structure and ground state.", "The gap in r²SCAN+rVV10 is typically 20 to 30% too narrow, by our tests."], "caution": "Some of these results are doubtful; see the notes after them.", "values": {"filled_shells": {"Rb 4p": {"electrons_per_atom": 6.0, "centre_eV": -11.27, "lower_mark_eV": -11.6, "upper_mark_eV": -11.0}, "H 1s": {"electrons_per_atom": 1.6, "centre_eV": -1.24, "lower_mark_eV": -1.7, "upper_mark_eV": -0.9}, "Se 4p": {"electrons_per_atom": 5.4, "centre_eV": -0.59, "lower_mark_eV": -0.9, "upper_mark_eV": -0.2}}, "shares_within_0.3_eV_of_the_valence_band_top_percent": {"Se 4p": 94, "H 1s": 1, "the rest": 5}, "shares_within_0.3_eV_of_the_conduction_band_bottom_percent": {"H 1s": 6, "Se 4p": 3, "the rest": 91}, "shares_of_the_highest_filled_state_percent": {"Se 4p": 96, "the rest": 4}, "shares_of_the_lowest_empty_state_percent": {"H 1s": 7, "Se 4p": 1, "the rest": 92}}, "structure": {"cell": {"a": 4.517, "b": 13.592, "c": 21.398}, "sites": [["Rb", "4a", 0, 0, 0], ["Rb", "4c", 0, 0.1609, 0.25], ["Rb", "8f", 0, 0.2689, 0.587], ["Rb", "8f", 0, 0.4522, 0.1577], ["H", "8f", 0, 0.0932, 0.1223], ["H", "8f", 0, 0.3623, 0.0383], ["Se", "4c", 0, 0.8371, 0.25]], "relaxed_in": "r²SCAN+rVV10", "starting_structure": "a calculated one from the Alexandria database"}, "ground_state": {"method": "r²SCAN+rVV10", "program": "our DFT code", "energy_above_hull_meV_per_atom": 30, "magnetic_order": "none"}, "notes_on_the_results": {"notes": ["The highest energy at which Rb 4p holds most of the states is −10.96 eV, and the next band begins 0.70 eV above that.", "The rest of the states lies in shells that aren't named, such as most elements' outer s, or in no orbital, as between the atoms. At the conduction-band bottom it is so large that the named shells are a poor description. Most metals' empty p shells aren't projected on, so their neighbours' counts and shares take in part of that weight."]}, "run_times": {"this_property": ["Our DFT code, r²SCAN+rVV10 single point with density of states (22 atoms, 108 k-points, 507-point k-mesh for the density of states): 68 s on 16 vCPUs (Intel Xeon)."]}}